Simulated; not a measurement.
{"formula": "Y4ZnS3", "space_group": "I4/mmm", "property": "orbital make-up of the electronic states", "method": {"name": "r²SCAN, with Löwdin's projections of the states", "program": "our DFT code", "known_error": "In our tests on 61 crystals, our DFT code and VASP agreed within 0.05 eV on a centre and 1 point on a share nine times in ten, but another choice of orbitals often changes a share by 10 to 60% of itself, and typically moves a centre by 0.1 eV, or by 0.3 for an early metal's d and 0.7 for a metal's p."}, "notes": ["Our DFT code projects the states on free atoms' orbitals, made orthogonal by Löwdin's method, and our own script averages over energy, so counts and shares are approximate.", "A shell's centre is the mean energy of the middle 80% of its filled states, over all its element's atoms, and its marks are the means around their 10% and 90% points. Its count includes its share of the bonds, so a formally empty shell has one too.", "In our tests against measurement (in arXiv:1505.05245 and arXiv:2007.11150), r²SCAN put the d states of Zn and Cd 1.6 to 3.2 eV too high.", "Energies are from the Fermi level, and states are counted down to −17 eV. A shell may have gaps between its marks, so its centre is a mean and needn't be a level. Weight in a distant band can pull a mark far out, and the centre too.", "Densities of states are of both spins, and are converged to about 5%, except beside narrow peaks and in dips. Those at the Fermi level are averaged over about 0.1 eV, so beside a steep edge they take in its tail.", "The rest of the states lies in shells that aren't named, such as most elements' outer s, or in no orbital, as between the atoms. Most metals' empty p shells aren't projected on, so their neighbours' counts and shares take in part of that weight.", "The d shell of Y is wide enough to take in part of the neighbours' states, so its weight in the filled states and at the Fermi level can be too high."], "structure": {"cell": {"a": 5.617, "c": 11.207}, "sites": [["Y", "4c", 0, 0.5, 0], ["Y", "4e", 0, 0, 0.2531], ["Zn", "2a", 0, 0, 0], ["S", "2b", 0, 0, 0.5], ["S", "4d", 0, 0.5, 0.25]], "relaxed_in": "r²SCAN", "starting_structure": "a calculated one from the Alexandria database"}, "values": {"filled_shells": {"Y 4d": {"electrons_per_atom": 2.3, "centre_eV": -2.8, "lower_mark_eV": null, "upper_mark_eV": -0.4}, "Zn 3d": {"electrons_per_atom": 9.9, "centre_eV": -7.18, "lower_mark_eV": -7.2, "upper_mark_eV": -7.1}, "S 3p": {"electrons_per_atom": 4.7, "centre_eV": -4.92, "lower_mark_eV": -5.9, "upper_mark_eV": -4.1}}, "states_at_the_fermi_level_per_eV_per_atom": 0.31, "mean_states_per_eV_per_atom_in_ranges_from_the_fermi_level": {"−1.5 to 0 eV": 0.5, "−0.3 to 0 eV": 0.33, "0 to 0.3 eV": 0.37, "0 to 1.5 eV": 0.39}, "shares_at_the_fermi_level_percent": {"Y 4d": 72, "S 3p": 6, "the rest": 22}, "states_at_the_fermi_level_per_eV_per_atom_of_its_element": {"Y 4d": 0.44, "Zn 3d": 0.009, "S 3p": 0.046}}, "ground_state": {"method": "r²SCAN", "program": "our DFT code", "energy_above_hull_meV_per_atom": 11, "magnetic_order": "none"}, "notes_on_the_results": {"notes": ["Part of Y 4d lies far down, among the s bands, which pull its lower mark down to −8.9 eV, so that isn't given as a value.", "Within 1.5 eV of the Fermi level the density of states, per eV and atom and averaged over about 0.1 eV, is highest (1.06) at −0.85 eV. It stays above half of that from −1.03 to −0.33 eV. Unaveraged, it is under 0.002, as in a gap or a very light band, from about −3.74 to −1.24 eV."]}, "run_times": {"this_property": ["Our DFT code, r²SCAN single point with density of states (8 atoms, 7×7×7 k-mesh, 13×13×13 k-mesh for the density of states): 14 s on 16 vCPUs (AMD EPYC)."]}}